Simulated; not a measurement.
{"series": "Sn at charge +4 in amorphous films", "what_changes": "the film", "about": "These values are gathered from the members' own records, and the series may have further members that aren't given here. A pair of members is compared in the methods that have both. The methods disagree on it if two put it in opposite orders, each by more than any stated margin, and it's otherwise too close to tell if one is within that margin. Signs are counted likewise. A percentage is null where the mean size is within the margin. Agreement between methods doesn't show that they're right.", "quantities": [{"quantity": "the barrier to moving 10 Å from the lowest site, in eV", "methods_and_checks": ["Plane-wave PAW DFT, at Γ, as means over one to four periodic amorphous cells. The cells were quenched by a learned potential, or built by bond switching with an assumed chemistry and annealed by one, and then relaxed by DFT. r²SCAN found the structures. The other methods are single points at its lowest sites and its one or two highest tops, and may themselves prefer others. DD-PBE0 is PBE0 with 1/ε∞ of exact exchange. The guest is one added atom, and a charge is the whole cell's. The barriers missed their check, as singly charged ions' barriers in SiO₂ and As₂Se₃ were about a quarter too low, and most other films and charges are unchecked. Cells scatter by about 20%, and barriers over 2.8 eV are usually too high, as lower chains are missed."], "members": [{"member": "amorphous Ga₂O₃", "note": "r²SCAN's cells give 3.34 and 4.07. Some have doubts on their state or path.", "r²SCAN": 3.7, "r²SCAN+rVV10": 3.69, "PBEsol": 3.48, "HSE06": 3.79, "DD-PBE0": 3.9}, {"member": "amorphous InGaZnO₄", "note": "r²SCAN's cells give 3.17, 3.57 and 3.69. Some have doubts on their state or path.", "r²SCAN": 3.48, "r²SCAN+rVV10": 3.46, "PBEsol": 3.25, "HSE06": 3.61, "DD-PBE0": 3.62}, {"member": "amorphous In₂O₃", "note": "r²SCAN's cells give 3.03 and 4.09. Some have doubts on their state or path.", "r²SCAN": 3.56, "r²SCAN+rVV10": 3.57, "PBEsol": 3.26, "HSE06": 3.47, "DD-PBE0": 3.47}, {"member": "amorphous SnO₂", "note": "r²SCAN's cells give 4.43 and 6.98. Some have doubts on their state or path.", "r²SCAN": 5.7, "r²SCAN+rVV10": 5.65, "PBEsol": 5.0, "HSE06": 5.84, "DD-PBE0": 5.8}, {"member": "amorphous Ta₃N₅", "note": "r²SCAN's cells give 5.46 and 5.17.", "r²SCAN": 5.31, "r²SCAN+rVV10": 5.32, "PBEsol": 4.78, "HSE06": 5.2, "DD-PBE0": 5.2}, {"member": "amorphous TiO₂", "note": "r²SCAN's cells give 2.82, 3.17 and 3.67. Some have doubts on their state or path.", "r²SCAN": 3.22, "r²SCAN+rVV10": 3.22, "PBEsol": 2.89, "HSE06": 3.21, "DD-PBE0": 3.2}, {"member": "amorphous WO₃", "note": "r²SCAN's cells give 3.23 and 4.78. Some have doubts on their state or path.", "r²SCAN": 4.01, "r²SCAN+rVV10": 3.97, "PBEsol": 3.75, "HSE06": 4.11, "DD-PBE0": 4.18}, {"member": "amorphous ZnSnO₃", "note": "r²SCAN's cells give 4.04 and 4.90. Some have doubts on their state or path.", "r²SCAN": 4.47, "r²SCAN+rVV10": 4.48, "PBEsol": 4.17, "HSE06": 4.41, "DD-PBE0": 4.42}, {"member": "amorphous ZrO₂", "note": "r²SCAN's cells give 4.11, 4.98 and 4.12. Some have doubts on their state or path.", "r²SCAN": 4.4, "r²SCAN+rVV10": 4.41, "PBEsol": 4.03, "HSE06": 4.38, "DD-PBE0": 4.37}], "agreement": {"margin": 0.15, "all methods": {"on_each_member's_sign": {"agree": 9, "disagree": 0}, "on_each_pair's_order": {"agree": 33, "disagree": 0, "too_close_to_tell": 3}}, "r²SCAN+rVV10 against r²SCAN": {"on_each_member's_sign": {"agree": 9, "disagree": 0}, "on_each_pair's_order": {"agree": 33, "disagree": 0, "too_close_to_tell": 3}, "mean_difference": -0.00889, "mean_absolute_difference_as_percent_of_the_mean_size": 0.4, "mean_absolute_difference_in_changes_between_members_as_percent_of_their_mean_size": 2.6}, "PBEsol against r²SCAN": {"on_each_member's_sign": {"agree": 9, "disagree": 0}, "on_each_pair's_order": {"agree": 33, "disagree": 0, "too_close_to_tell": 3}, "mean_difference": -0.36, "mean_absolute_difference_as_percent_of_the_mean_size": 8.6, "mean_absolute_difference_in_changes_between_members_as_percent_of_their_mean_size": 17.1}, "HSE06 against r²SCAN": {"on_each_member's_sign": {"agree": 9, "disagree": 0}, "on_each_pair's_order": {"agree": 33, "disagree": 0, "too_close_to_tell": 3}, "mean_difference": 0.0189, "mean_absolute_difference_as_percent_of_the_mean_size": 2.0, "mean_absolute_difference_in_changes_between_members_as_percent_of_their_mean_size": 11.7}, "DD-PBE0 against r²SCAN": {"on_each_member's_sign": {"agree": 9, "disagree": 0}, "on_each_pair's_order": {"agree": 33, "disagree": 0, "too_close_to_tell": 3}, "mean_difference": 0.0344, "mean_absolute_difference_as_percent_of_the_mean_size": 2.4, "mean_absolute_difference_in_changes_between_members_as_percent_of_their_mean_size": 14.1}}}]}